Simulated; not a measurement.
{"formula": "Pa2BeB10", "space_group": "Pbam", "property": "plasma frequency and Fermi velocity", "method": {"name": "r²SCAN", "program": "The DFT code and BoltzTraP2 26.3.1", "known_error": "In our tests on 28 metals, its plasma frequencies missed the measured ones by 13% in the median and were mostly too high, most of all in the magnets Fe and FeSn, at 1.7 and 2.6 times the measured."}, "notes": ["BoltzTraP2 interpolated the bands from 1020 irreducible k-points. The sums over the Fermi surface are at 300 K, without spin–orbit coupling. The plasma frequency is Drude's, unscreened. All electrons are taken to have one mean free path λ, which isn't calculated. Correlations that make electrons heavier are left out.", "In reality an actinide's 5f bands are much changed by spin–orbit coupling and by correlation, which are left out, so these figures are only a rough guide wherever those bands reach the Fermi level.", "The remaining notes are on the crystal's structure and ground state.", "Few compounds of Pa have been made, so a missing competing phase is likelier than usual.", "DFT can miss strong correlation in the 5f bands of protactinium, so the real states at the Fermi level may be quite different."], "values": {"plasma_frequency_eV": 3.33, "rms_fermi_velocity_1e5_m_per_s": 2.84, "resistivity_times_mean_free_path_1e-16_ohm_m2": 14.0, "lowest_plasma_frequency_eV": 3.1, "highest_plasma_frequency_eV": 3.7, "resistivity_times_mean_free_path_along_best_axis_1e-16_ohm_m2": 12.1, "resistivity_times_mean_free_path_along_worst_axis_1e-16_ohm_m2": 15.5}, "structure": {"cell": {"a": 5.486, "b": 10.871, "c": 4.094}, "sites": [["Pa", "4g", 0.1972, 0.3654, 0], ["Be", "2b", 0, 0, 0.5], ["B", "4h", 0.0241, 0.1852, 0.5], ["B", "4h", 0.1303, 0.5368, 0.5], ["B", "4h", 0.1602, 0.6971, 0.5], ["B", "8i", 0.1966, 0.111, 0.1982]], "relaxed_in": "r²SCAN", "starting_structure": "a calculated one from the Alexandria database"}, "ground_state": {"method": "r²SCAN", "program": "dft", "energy_above_hull_meV_per_atom": 0, "magnetic_order": "none"}, "notes_on_the_results": {"notes": ["The plasma frequency is 3.70 eV along c, 3.14 along a and 3.10 along b, with a root mean square of 3.33. On their own k-mesh, these sums have 0.49 states per eV and atom at the Fermi level.", "The resistivity times λ is 12.1 × 10⁻¹⁶ Ω m² along c, 15.0 along b and 15.5 along a, with a harmonic mean of 14.0."]}, "run_times": {"this_property": ["r²SCAN single point with band energies, 7 runs (26 atoms, 180 k-points): from 13 s (bands at 64 k-points) to 70 s (bands at 1,020 k-points) on 16 vCPUs (Intel Xeon), summing to 4.0 min.", "BoltzTraP2, band interpolation and Boltzmann transport, 4 runs (26 atoms, 10 bands): from 3 s (165 irreducible k-points) to 7 s (1,020 irreducible k-points) on 4 vCPUs (AMD EPYC), summing to 18 s.", "Together these used 65 vCPU-minutes."]}}